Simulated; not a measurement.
{"formula": "Cr3Co3B4", "space_group": "Amm2", "property": "orbital make-up of the electronic states", "method": {"name": "r²SCAN, with Löwdin's projections of the states", "program": "our DFT code", "known_error": "In our tests on 61 crystals, our DFT code and VASP agreed within 0.05 eV on a centre and 1 point on a share nine times in ten, but another choice of orbitals often changes a share by 10 to 60% of itself, and typically moves a centre by 0.1 eV, or by 0.3 for an early metal's d and 0.7 for a metal's p."}, "notes": ["Our DFT code projects the states on free atoms' orbitals, made orthogonal by Löwdin's method, and our own script averages over energy, so counts and shares are approximate.", "A shell's centre is the mean energy of the middle 80% of its filled states, over all its element's atoms, and its marks are the means around their 10% and 90% points. Its count includes its share of the bonds, so a formally empty shell has one too.", "Energies are from the Fermi level, and states are counted down to −12 eV, or −17 for Cr 3d and B 2p. A shell may have gaps between its marks, so its centre is a mean and needn't be a level. Weight in a distant band can pull a mark far out, and the centre too.", "Densities of states are of both spins, and are converged to about 5%, except beside narrow peaks and in dips. Those at the Fermi level are averaged over about 0.1 eV, so beside a steep edge they take in its tail.", "The rest of the states lies in shells that aren't named, such as most elements' outer s, or in no orbital, as between the atoms. Most metals' empty p shells aren't projected on, so their neighbours' counts and shares take in part of that weight.", "The remaining notes are on the crystal's structure and ground state.", "r²SCAN puts the magnetic metals Cr, Fe and Co too low in energy beside many of their compounds, so one that has been made can seem unstable, most of all where that element is among its competing phases.", "r²SCAN can give a metal moments that are too large, or that the real one lacks, and can choose the wrong order."], "caution": "The crystal's structure or ground state is in some doubt; see the notes after the results.", "structure": {"cell": {"a": 3.16, "b": 7.512, "c": 7.336}, "sites": [["Cr", "2a", 0, 0, 0], ["Cr", "4d", 0, 0.1769, 0.3301], ["Co", "2a", 0, 0, 0.6504], ["Co", "4e", 0.5, 0.2476, 0.0781], ["B", "2b", 0.5, 0, 0.2115], ["B", "2b", 0.5, 0, 0.4587], ["B", "4e", 0.5, 0.1177, 0.8223]], "relaxed_in": "r²SCAN", "starting_structure": "a calculated one, made by putting other elements into a structure from the Materials Project or the Crystallography Open Database and relaxing it with the learned potential PET-OMat"}, "values": {"filled_shells": {"Cr 3d": {"electrons_per_atom": 5.1, "centre_eV": -2.62, "lower_mark_eV": -6.0, "upper_mark_eV": -0.5}, "Co 3d": {"electrons_per_atom": 7.8, "centre_eV": -2.37, "lower_mark_eV": -4.8, "upper_mark_eV": -0.6}, "B 2p": {"electrons_per_atom": 2.6, "centre_eV": -4.65, "lower_mark_eV": -8.5, "upper_mark_eV": -1.9}}, "states_at_the_fermi_level_per_eV_per_atom": 0.56, "mean_states_per_eV_per_atom_in_ranges_from_the_fermi_level": {"−1.5 to 0 eV": 0.9, "−0.3 to 0 eV": 0.57, "0 to 0.3 eV": 0.55, "0 to 1.5 eV": 0.61}, "shares_at_the_fermi_level_percent": {"Co 3d": 45, "Cr 3d": 42, "B 2p": 8, "the rest": 5}, "states_at_the_fermi_level_per_eV_per_atom_of_its_element": {"Cr 3d": 0.79, "Co 3d": 0.83, "B 2p": 0.12}}, "ground_state": {"method": "r²SCAN", "program": "our DFT code", "energy_above_hull_meV_per_atom": 60, "magnetic_order": "ferrimagnetic", "kind_of_order_is_decided_in_this_method": false}, "notes_on_the_results": {"notes": ["Within 1.5 eV of the Fermi level the density of states, per eV and atom and averaged over about 0.1 eV, is highest (1.16) at −0.80 eV. It stays above half of that from −1.53 to −0.18 eV, which reaches beyond those 1.5 eV. Within 1.5 eV of the Fermi level it is lowest (0.46) at +1.05 eV.", "The remaining notes are on the crystal's structure and ground state.", "The magnetic order is undecided, since the lowest states are too close to rank with confidence."]}, "run_times": {"this_property": ["Our DFT code, r²SCAN single point with density of states (10 atoms, 539 k-points, 3,549-point k-mesh for the density of states, spin-polarised): 93 s on 16 vCPUs (AMD EPYC)."]}}